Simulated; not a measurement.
{"conductor": "TiSi2 (C54)", "space_group": "Fddd", "boundary": "(101) twin boundary", "disorientation_deg": 59, "guest": "C as an interstitial", "series": ["The resistance that guests add to the (101) twin boundary of TiSi2 (C54)", "The resistance that C adds to conductors' grain boundaries"], "method": "Landauer transmission at zero bias between two semi-infinite perfect crystals, from plane-wave PAW DFT in our DFT code, in r²SCAN, PBEsol and LAK (the meta-GGA of Lebeda, Aschebrock and Kümmel), all on one structure. The junction's potential comes from a slab of 139 atoms, with about 15 Å or more of each crystal, k-points that span 38 Å or more, a Gaussian smearing of 0.1 eV and no search for lower electronic states. Each crystal's potential comes from a bulk run of its own. The plane waves fade out smoothly around 390 eV in r²SCAN, 390 eV in PBEsol and 570 eV in LAK. The conductance per area, G, is averaged over the electrons' energies at 300 K, with the atoms at rest, and is summed over 1,019 inequivalent k-points in r²SCAN, which the program refined. With G₁ and G₂ the perfect crystals' ballistic conductances, the specific resistance is 1/G − (1/G₁ + 1/G₂)/2, a formula that takes the arriving electrons' directions to be randomised. 1 fΩ m² is 10⁻¹⁵ Ω m². Those sizes and methods are of the cell with 2.49 guests per nm². The clean boundary has the same cutoffs, in its own repeat.", "structure_found_by": "The clean boundary is flat, ordered and at 0 K. 928 trials on interatomic potentials, ranked by the learned potential PET-MAD, proposed its forms, at the crystal's own composition. r²SCAN relaxed the best in a periodic bicrystal, whose boundaries are about 14 Å apart, and this is the lowest that ended soundly, or the simplest that ties with it. It was then set between two perfect crystals at r²SCAN's lattice, which were held at the offset of that bicrystal's grains, and r²SCAN relaxed the 19 Å between them again, in a slab with about 7 Å or more of each. At 1.24 guests per nm², a learned potential proposed the guest's sites, r²SCAN relaxed 6 of them, and the lowest sound one was taken. Each denser cell starts from that site in a smaller repeat, with no new search, so it needn't be the lowest form at its coverage, and whether it would form wasn't calculated. Every cell was relaxed as a bicrystal with guests at one of its two boundaries, whose grains could part and slide, and then between perfect crystals as the clean one was. The guests are an ordered array, and not a random one. The dilute guest had no moment over 0.1 μB, so no cell has spin.", "tests": "On 15 ordered grain boundaries in 11 conductors, 25 Å of each crystal in the slab changed the resistance by at most 0.5%. Relaxing a region about 10 Å thicker around each of those boundaries changed its resistance by at most 2%. As a second code, SIESTA with TBtrans repeated 200 of our smaller ordered boundaries in PBEsol, on the same structures and by the same formula. Of those, 95 had a guest, and 183 were drawn at random. It gave no result on 2 more. Our DFT code's whole resistance differed from SIESTA's by a median 1.3%, and by at most 20%. In seven null tests, in which the guest was the host's own atom in a shaken supercell, the resistance came within 1.5% of the clean boundary's, and our margin for a real change is twice that. Without the refined run, what the guests add in the main method moved by a median 0.2% of the clean boundary's resistance, and by at most 3%, in 51 cells of 19 cases. A null test at copper's coherent twin was then 3.6% off, so without that run the margin is 7% at a boundary that reflects under a tenth.", "lab_check": "We found no usable measurement of what a known amount of an impurity adds to a boundary's resistance. On elemental metals' clean boundaries this method missed its lab check, as in earlier studies, since real polycrystals resisted up to several times as much.", "the_dilute_site": {"about": "In r²SCAN, PBEsol and RPBE, on r²SCAN's structures, scaled to each method's lattice, at a fixed length and at 0 K. A negative energy favours the boundary over the guest's lowest such site in the bulk. In 20 tests, twice the area moved such an energy by about 0.04 eV on average (3 to 6% of the mean size), and by 0.2 eV at most. The lab check above isn't of these energies.", "sort": "an added atom", "distance_from_the_boundary's_plane_A": 0.0, "segregation_energy_eV": {"r²SCAN": -1.05, "PBEsol": -0.94, "RPBE": -1.0}}, "by_coverage": [{"guests_per_nm2": 1.24, "guests'_spacing_along_their_rows_and_between_those_A": [9.6, 8.4], "doubts": ["Some of these results are doubtful; see the notes after them."], "results": {"r²SCAN": {"specific_resistance_fOhm_m2": 1.18, "conductance_per_fOhm_m2": 0.3662, "perfect_crystal's_ballistic_conductance_per_fOhm_m2": 0.644, "percent_of_channels_reflected": 43.1, "program's_estimate_of_the_k_sum's_error_in_the_conductance_percent": 0.7}, "PBEsol": {"specific_resistance_fOhm_m2": 1.18, "conductance_per_fOhm_m2": 0.3661, "perfect_crystal's_ballistic_conductance_per_fOhm_m2": 0.643, "percent_of_channels_reflected": 43.1, "program's_estimate_of_the_k_sum's_error_in_the_conductance_percent": 0.6}, "LAK": {"specific_resistance_fOhm_m2": 1.16, "conductance_per_fOhm_m2": 0.3701, "perfect_crystal's_ballistic_conductance_per_fOhm_m2": 0.647, "percent_of_channels_reflected": 42.8, "program's_estimate_of_the_k_sum's_error_in_the_conductance_percent": 0.7}}, "clean_boundary's_specific_resistance_fOhm_m2": {"r²SCAN": 0.982, "PBEsol": 0.97, "LAK": 0.965}, "added_resistance_fOhm_m2": {"r²SCAN": 0.195, "PBEsol": 0.207, "LAK": 0.191}, "added_as_percent_of_the_clean": {"r²SCAN": 20, "PBEsol": 21, "LAK": 20}, "agreement": "All 3 methods with a value have it raise the resistance, by 20% to 21%.", "in_r²SCAN": {"guest's_neighbours_within_1.25_times_its_shortest_bonds_A": {"Si": [1.85, 1.87, 1.88], "Ti": [2.07, 2.07]}, "widening_over_the_clean_boundary_A": 0.08, "grains'_slide_from_the_start_A": 0.0, "largest_change_in_a_distance_under_3.5_A_from_the_start_A": 0.01, "guest's_Bader_charge_e": -2.78}, "notes_on_the_results": {"doubts": ["In r²SCAN and PBEsol and LAK this cell or the clean one lacks the second, refined self-consistent run, so their difference is less sure."]}}, {"guests_per_nm2": 2.49, "guests'_spacing_along_their_rows_and_between_those_A": [4.9, 8.2], "doubts": ["Some of these results are doubtful; see the notes after them."], "results": {"r²SCAN": {"specific_resistance_fOhm_m2": 1.42, "conductance_per_fOhm_m2": 0.3364, "perfect_crystal's_ballistic_conductance_per_fOhm_m2": 0.643, "percent_of_channels_reflected": 47.7, "program's_estimate_of_the_k_sum's_error_in_the_conductance_percent": 0.6}, "PBEsol": {"specific_resistance_fOhm_m2": 1.44, "conductance_per_fOhm_m2": 0.3342, "perfect_crystal's_ballistic_conductance_per_fOhm_m2": 0.643, "percent_of_channels_reflected": 48.0, "program's_estimate_of_the_k_sum's_error_in_the_conductance_percent": 0.6}, "LAK": {"specific_resistance_fOhm_m2": 1.39, "conductance_per_fOhm_m2": 0.3406, "perfect_crystal's_ballistic_conductance_per_fOhm_m2": 0.647, "percent_of_channels_reflected": 47.4, "program's_estimate_of_the_k_sum's_error_in_the_conductance_percent": 0.6}}, "clean_boundary's_specific_resistance_fOhm_m2": {"r²SCAN": 0.982, "PBEsol": 0.97, "LAK": 0.965}, "added_resistance_fOhm_m2": {"r²SCAN": 0.436, "PBEsol": 0.468, "LAK": 0.426}, "added_as_percent_of_the_clean": {"r²SCAN": 44, "PBEsol": 48, "LAK": 44}, "agreement": "All 3 methods with a value have it raise the resistance, by 44% to 48%.", "in_r²SCAN": {"guest's_neighbours_within_1.25_times_its_shortest_bonds_A": {"Si": [1.85, 1.87, 1.88], "Ti": [2.09, 2.09]}, "widening_over_the_clean_boundary_A": 0.16, "grains'_slide_from_the_start_A": 0.01, "largest_change_in_a_distance_under_3.5_A_from_the_start_A": 0.21, "guest's_Bader_charge_e": -2.78}, "notes_on_the_results": {"doubts": ["In r²SCAN and PBEsol and LAK this cell or the clean one lacks the second, refined self-consistent run, so their difference is less sure."]}}], "the_boundary": {"about": "In r²SCAN, for the clean boundary in the periodic bicrystal. A bond joins unlike atoms within 3.47 Å. An atom is disturbed if its neighbours lie, as a root mean square, over a tenth of the shortest bond from their places in either grain.", "lattice_constants_A": [4.779, 8.228, 8.521], "energy_J_m2": 0.306, "excess_volume_A3_per_A2": -0.12, "repeat's_area_A2": 40.2, "the_boundary's_plane_is": "a mirror", "disturbed_atoms_per_nm2": 14.9, "net_bonds_missing_per_nm2": 0.0, "shortest_distances_A": {"bicrystal": {"Si–Si": 2.5, "Si–Ti": 2.52, "Ti–Ti": 3.14}, "bulk": {"Si–Si": 2.52, "Si–Ti": 2.55, "Ti–Ti": 3.19}}}, "structure_at_2.49_guests_per_nm2": {"guest's_place_among_the_atoms_between_counted_from_0": 30, "repeat_in_the_plane_A": [[8.228, 0.0, 0.0], [0.0, 4.885, 0.0]], "lower_crystal": {"fills_the_heights_below_A": 5.148, "vectors_A": [[0.0, 4.885, 0.0], [-8.228, 0.0, 0.0], [4.114, -1.1688, 2.0841]], "atoms_A": [["Ti", 5.142, 3.077, 8.274], ["Ti", 3.085, 1.803, 6.19], ["Si", -0.309, 0.529, 4.106], ["Si", 2.365, 0.529, 4.106], ["Si", 0.308, 1.803, 6.19], ["Si", 5.862, 1.803, 6.19]]}, "atoms_between_A": [["Ti", 1.025, 4.241, 6.187], ["Ti", 3.089, 1.801, 6.189], ["Si", 0.315, 1.798, 6.177], ["Si", 5.859, 1.806, 6.19], ["Si", 3.801, 4.242, 6.181], ["Si", 6.481, 4.251, 6.186], ["Si", 7.914, 3.069, 8.249], ["Si", 1.754, 0.637, 8.265], ["Si", 2.364, 3.079, 8.27], ["Si", 4.415, 0.634, 8.262], ["Ti", 7.195, 0.629, 8.278], ["Ti", 5.143, 3.078, 8.283], ["Si", 0.322, 4.34, 10.308], ["Si", 6.463, 1.921, 10.34], ["Si", 3.815, 1.903, 10.346], ["Si", 5.852, 4.379, 10.35], ["Ti", 1.043, 1.906, 10.359], ["Ti", 3.077, 4.35, 10.366], ["Si", 7.955, 0.737, 12.363], ["Si", 1.773, 3.199, 12.428], ["Si", 2.376, 0.76, 12.438], ["Si", 4.398, 3.195, 12.453], ["Ti", 7.164, 3.195, 12.46], ["Ti", 5.181, 0.743, 12.479], ["Si", 6.655, 0.029, 14.544], ["Si", 5.633, 2.231, 14.546], ["Si", 0.463, 1.951, 14.546], ["Si", 3.769, 4.475, 14.546], ["Ti", 3.048, 2.029, 14.546], ["Ti", 1.0, 4.447, 14.546], ["C", 7.268, 3.167, 14.546], ["Ti", 5.182, 0.742, 16.612], ["Ti", 7.165, 3.195, 16.631], ["Si", 4.399, 3.195, 16.638], ["Si", 2.376, 0.76, 16.653], ["Si", 1.773, 3.199, 16.663], ["Si", 7.955, 0.737, 16.729], ["Ti", 3.077, 4.35, 18.725], ["Ti", 1.044, 1.906, 18.733], ["Si", 5.852, 4.38, 18.741], ["Si", 3.816, 1.903, 18.745], ["Si", 6.463, 1.921, 18.751], ["Si", 0.323, 4.341, 18.783], ["Ti", 5.143, 3.079, 20.808], ["Ti", 7.195, 0.63, 20.813], ["Si", 2.364, 3.079, 20.821], ["Si", 4.416, 0.635, 20.829], ["Si", 1.754, 0.638, 20.826], ["Si", 7.915, 3.069, 20.842], ["Ti", 3.089, 1.802, 22.902], ["Ti", 1.026, 4.241, 22.904], ["Si", 3.801, 4.242, 22.911], ["Si", 6.481, 4.251, 22.905], ["Si", 0.315, 1.798, 22.914], ["Si", 5.86, 1.807, 22.901]], "upper_crystal": {"fills_the_heights_above_A": 23.943, "vectors_A": [[0.0, -4.885, 0.0], [8.228, 0.0, 0.0], [-4.114, 1.1688, 2.0841]], "atoms_A": [["Ti", 3.086, 1.803, 22.901], ["Ti", 5.143, 3.077, 20.817], ["Si", 8.537, 4.351, 18.733], ["Si", 5.863, 4.351, 18.733], ["Si", 7.92, 3.077, 20.817], ["Si", 2.366, 3.077, 20.817]]}}, "run_times": ["r²SCAN relaxation between two leads, in our DFT code (90 atoms): 9 s on one H200.", "r²SCAN relaxation of a bicrystal and its third vector, in our DFT code, 4 runs (84 to 169 atoms): 26 to 173 s each on 32 vCPUs (AMD EPYC, Intel Xeon).", "r²SCAN relaxation between two leads, in our DFT code, 2 runs (91 to 181 atoms): 117 to 217 s each on 32 vCPUs (AMD EPYC 9755).", "r²SCAN transmission in our DFT code, 3 runs (138 to 277 atoms): 973 to 11,822 s each on 32 vCPUs (AMD EPYC 9755, Intel Xeon).", "PBEsol transmission in our DFT code, 3 runs (138 to 277 atoms): 826 to 5,923 s each on 32 vCPUs (AMD EPYC 9755, Intel Xeon).", "LAK transmission in our DFT code (277 atoms): 34,826 s on 32 vCPUs (Intel Xeon).", "LAK transmission in our DFT code, 2 runs (138 to 139 atoms): 87 to 152 s each on one H100."]}